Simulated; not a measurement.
{"formula": "AlSiO3(OH)", "space_group": "P2_1/c", "property": "spin–orbit splittings at the band edges", "method": {"name": "r²SCAN with spin–orbit coupling", "program": "dft", "known_error": "In our tests on 11 semiconductors with no atom heavier than tellurium, r²SCAN's split-off energies were typically 5% under the measured ones (in Carrier and Wei, arXiv:cond-mat/0403409), while its gaps are usually too narrow, and its spin splittings have had only one test against measurement (Sakano et al., arXiv:1205.3005)."}, "notes": ["The bands, and so the gap, were made self-consistent with spin–orbit coupling, with no atom moved.", "The crystal has an inversion, which with time reversal keeps every level twofold, so no band's spins are split.", "The remaining notes are on the crystal's structure and ground state.", "The measured crystal that matches it was made under high pressure, and may be only metastable at normal pressure.", "The gap in r²SCAN is typically 20 to 30% too narrow, by our tests."], "structure": {"cell": {"a": 7.002, "b": 4.373, "c": 9.185, "beta": 129.99}, "sites": [["Al", "4e", 0.1397, 0.029, 0.4353], ["H", "4e", 0.1373, 0.5359, 0.6878], ["Si", "4e", 0.4076, 0.0265, 0.8199], ["O", "4e", 0.1307, 0.7037, 0.7592], ["O", "4e", 0.1376, 0.1945, 0.6243], ["O", "4e", 0.3734, 0.1886, 0.9796], ["O", "4e", 0.3938, 0.7007, 0.1535]], "relaxed_in": "r²SCAN", "starting_structure": "a measured one from the Crystallography Open Database"}, "values": {"r²SCAN_gap_without_the_coupling_eV": 6.9, "r²SCAN_gap_with_the_coupling_eV": 6.9, "valence_top_at": "Γ", "conduction_bottom_at": "Γ", "valence_spin_splitting_meV": 0, "valence_spin_splitting_coefficient_α_eV_Å": 0, "conduction_spin_splitting_meV": 0, "conduction_spin_splitting_coefficient_α_eV_Å": 0}, "ground_state": {"method": "r²SCAN", "program": "dft", "energy_above_hull_meV_per_atom": 63, "magnetic_order": "none"}, "notes_on_the_results": {"notes": ["Without the coupling, neither edge is a threefold level that lies clear of the other bands, so no split-off energy is given."]}, "run_times": {"this_property": ["r²SCAN+SOC single point with band energies (28 atoms, 48 k-points, with a search for the band edges over many further k-points): 12 s on 16 vCPUs (AMD EPYC)."]}}